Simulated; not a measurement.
{"fragment": "Si(CH3)3(N(C(CH3)(NCH3))(CH3))", "formula": "SiC7H18N2", "face": "Co(0001)", "about": "Part of a network of reactions for the thermal atomic layer deposition of Co on itself. The slab was cut from the crystal at rev-vdW-DF2's lattice (a = 2.478, c = 4.003 Å), and is 6.0 Å thick, with its lowest 50% of atoms held. It's a magnet in rev-vdW-DF2, with up to 1.7 μB on an atom, and the learned potentials that proposed its structures take no spin. In rev-vdW-DF2's tests of this slab with Cl, CO and an adatom, a finer k-mesh than the energies' moved an energy of adsorption by up to 0.02 eV (1.2%), a wider cell (where the site was the same) by 0.01 eV (0.7%), and more held layers by 0.02 eV (0.9%), where the percentages are of those energies' mean size. r²SCAN+rVV10 makes the clean slab a stronger magnet than rev-vdW-DF2 does (1.80 μB an atom against 1.67), and can stand apart on it: counted from CH₄ and H₂, it puts a C atom 0.67 eV higher, against at most 0.13 on the pure metals without spin.", "method": "Plane-wave PAW DFT. rev-vdW-DF2 made the structures and vibrations, from starts that learned potentials proposed, and r²SCAN+rVV10, optB88-vdW and RPBE are single points on those structures. optB88-vdW is close kin to rev-vdW-DF2, so their agreement shows little, and RPBE has no dispersion, so it binds large fragments too weakly. A star marks what is adsorbed. Each fragment is alone in its cell on a clean face, where a film that grows is crowded and rough. Energies are electronic, with no zero-point energy unless they say so. The slab is Co100, with its lowest 50 atoms held, in a cell of 1.33 nm² by 25 Å, with a dipole correction. Its k-mesh is 2×2 shifted for structures and 2×2 shifted for energies, which are extrapolated from a Gaussian smearing of 0.2 eV. Each energy had a search for lower electronic states. rev-vdW-DF2's also tested for a magnet, and the other methods have spin only where it found one. Free molecules and solids were relaxed in rev-vdW-DF2 too, in cells and meshes of their own, and each method has one cutoff for them and the slab. Atoms count as bonded within 1.22 times the sum of their covalent radii plus 0.1 Å, and hollows of different stacking aren't told apart. Wavenumbers are with the slab held still, so by the reduced mass the stretch of a bond to one of its atoms is too low, by up to about half where that atom is much the lighter.", "search": "The learned potential PET-MAD relaxed 112 starts, which were made by bringing the free molecule down onto the face, so a form that lies behind a barrier isn't among them. It then tried 96 changes to the lowest. Another learned potential relaxed 144 more starts. DFT relaxed 4 of the proposed structures.", "known_errors": ["Against 9 binding energies of H, O and small molecules on Ru, Rh and Ir, derived from measurements, the mean absolute error was 0.33 eV (29% of the mean size) in rev-vdW-DF2, 0.49 (43%) in r²SCAN+rVV10, 0.33 (29%) in optB88-vdW and 0.29 (25%) in RPBE. In rev-vdW-DF2, all of them were too strong. RPBE's error is mostly that of NH₃ and two alkanes, which it binds too weakly or not at all. In rev-vdW-DF2, 7 differences between them of over 0.2 eV (0.61 on average) were 25% off, and 100% had the right sign. So rev-vdW-DF2 missed our pass mark (0.2 eV and 25%, with differences under 50% off and 85% right in sign). Trends between faces are barely tested. No measured case had a halogen, a precursor or a large ligand, or was on Mo or a compound.", "A random 75 early fragments were searched again, about three times as hard and from another seed. In rev-vdW-DF2 that found a state over 0.1 eV lower (3% of a mean formation energy) in 6 of them, by at most 0.8 eV. The larger ones among them had had about 50 to 65 starts on PET-MAD, where later ones have 112."], "adsorption_energy_eV": {"reaction": "Si(CH3)3(N(C(CH3)(NCH3))(CH3))(g) → Si(CH3)3(N(C(CH3)(NCH3))(CH3))*", "rev-vdW-DF2": -1.39, "r²SCAN+rVV10": -1.67, "optB88-vdW": -1.43, "RPBE": 1.11, "range": "2.78 eV, 199% of their mean size (0.28 eV without RPBE)", "signs": "differ, but only by RPBE's"}, "formation_energy_eV": {"reaction": "7 CH4(g) + 2 NH3(g) + SiH4(g) → Si(CH3)3(N(C(CH3)(NCH3))(CH3))* + 10 H2(g)", "rev-vdW-DF2": 3.55, "r²SCAN+rVV10": 3.92, "optB88-vdW": 3.39, "RPBE": 7.52, "range": "4.13 eV, 90% of their mean size (0.53 eV without RPBE)", "signs": "agree"}, "desorption": {"about": "Whole, by detailed balance with an ideal gas, assuming that every collision sticks with no barrier, on 15 sites a nm². It may react sooner. The adsorbate's atoms vibrate harmonically on a rigid slab, with imaginary modes and those under 50 cm⁻¹ raised to that, which understates the entropy of what is loosely bound.", "°C": [200, 300, 400], "rev-vdW-DF2_zero_point_change_on_adsorbing_eV": 0.01, "free_energy_of_adsorption_at_10_Pa_eV": {"rev-vdW-DF2": [0.27, 0.62, 0.96], "r²SCAN+rVV10": [-0.01, 0.34, 0.69], "optB88-vdW": [0.23, 0.58, 0.92]}, "log10_rate_constant_per_s": {"rev-vdW-DF2": [6.7, 9.2, 11.0], "r²SCAN+rVV10": [3.8, 6.8, 8.9], "optB88-vdW": [6.2, 8.8, 10.6], "range": [2.9, 2.4, 2.1]}, "unbound_at_this_structure_or_too_weakly_bound_for_a_rate_in": ["RPBE"]}, "in_rev-vdW-DF2": {"bonded": "N to 2 Co; C to 1 Co; N to 1 Co", "bonds_to_the_slab_Å": {"N5–Co(s)": [2.03, 2.04], "C6–Co(s)": [2.05], "N11–Co(s)": [2.17]}, "own_bonds_Å": {"C1–N5": 1.48, "N5–C6": 1.39, "C6–C7": 1.52, "C6–N11": 1.47, "N11–C12": 1.49, "N11–Si16": 1.85, "Si16–C17": 1.87, "Si16–C21": 1.86, "Si16–C25": 1.89}, "bader_charge_e": -0.36, "bader_charges_e": {"C1": 0.28, "N5": -1.06, "C6": 0.57, "C7": 0.02, "N11": -1.31, "C12": 0.26, "Si16": 2.82, "C17": -0.74, "C21": -0.76, "C25": -0.7}, "work_function_eV": {"clean": 5.22, "with_it": 3.84}, "d_band_centre_of_the_bonded_atoms_when_clean_eV": -1.39, "moment_of_the_cell_μB": {"clean": 165.6, "with_it": 164.53}, "largest_move_of_a_slab_atom_Å": 0.23, "wavenumbers_cm-1": "56 65 82 85 108 130 138 148 158 178 188 200 207 220 227 238 248 255 275 311 323 340 362 415 474 500 525 597 633 663 670 681 736 746 753 818 829 833 890 982 999 1036 1060 1067 1088 1114 1167 1239 1242 1250 1271 1349 1370 1381 1382 1387 1389 1397 1400 1408 1413 1417 1418 1430 1437 1451 2836 2858 2878 2894 2921 2923 2930 2941 2945 2976 2978 2986 3005 3014 3015 3025 3029 3044", "poses_and_their_eV_above_it_on_the_structures_mesh": [["N to 2 Co; C to 1 Co; N to 1 Co", 0.0], ["N to 2 Co; C to 1 Co; N to 1 Co", 0.1], ["N to 1 Co", 0.2]], "structure_Å": "C1 0.00 0.00 2.61; H2 -0.67 -0.73 2.13; H3 0.96 -0.50 2.82; H4 -0.46 0.29 3.58; N5 0.12 1.20 1.76; C6 1.07 2.14 2.14; C7 2.17 1.75 3.11; H8 2.99 2.47 3.09; H9 2.59 0.77 2.83; H10 1.79 1.69 4.15; N11 0.54 3.51 2.26; C12 1.58 4.49 2.67; H13 2.52 4.32 2.10; H14 1.83 4.43 3.74; H15 1.23 5.51 2.44; Si16 -0.86 3.73 3.45; C17 -1.21 5.57 3.53; H18 -1.30 6.03 2.52; H19 -2.17 5.72 4.04; H20 -0.44 6.13 4.08; C21 -2.45 2.81 3.09; H22 -3.09 2.96 3.98; H23 -3.00 3.23 2.23; H24 -2.33 1.73 2.93; C25 -0.29 3.15 5.15; H26 -1.05 3.47 5.88; H27 -0.23 2.05 5.22; H28 0.67 3.56 5.47; Co(s) -1.06 1.48 0.12; Co(s) 1.43 1.50 0.23; Co(s) 0.18 3.72 0.13"}, "run_times": ["a search for a fragment's poses with the learned potential PET-MAD (128 atoms): 1,685 s on 16 vCPUs (AMD EPYC).", "relaxations with a learned potential, and not DFT (128 atoms): 37 s on one shared H100.", "rev-vdW-DF2 relaxation of a slab, 5 runs (100 to 128 atoms): 225 to 1,817 s each on 16 vCPUs (AMD EPYC, Intel Xeon).", "rev-vdW-DF2 single point on a slab, with a search for lower electronic states, 3 runs (100 to 128 atoms): 491 to 685 s each on 16 vCPUs (Intel Xeon).", "r²SCAN+rVV10 single point on a slab, with a search for lower electronic states, 2 runs (100 to 128 atoms): 836 to 849 s each on 16 vCPUs (AMD EPYC, Intel Xeon).", "optB88-vdW single point on a slab, with a search for lower electronic states, 2 runs (100 to 128 atoms): 289 to 620 s each on 16 vCPUs (AMD EPYC).", "RPBE single point on a slab, with a search for lower electronic states, 2 runs (100 to 128 atoms): 297 to 312 s each on 16 vCPUs (AMD EPYC).", "rev-vdW-DF2 force constants of an adsorbate by finite differences in the DFT code, 5 runs (128 atoms): 1,753 to 3,011 s each on 16 vCPUs (AMD EPYC)."]}